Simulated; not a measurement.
{"formula": "Hf6NS", "space_group": "R-3", "property": "relaxed structure and formation energy", "method": {"name": "r²SCAN", "program": "dft", "known_error": "On compounds other than oxides and halides in our tests, it missed measured formation enthalpies by 0.06 eV per atom and volumes by 1.6% on average. Its competing phases and elements may have used any of our builds. Put on one zero, their energies agreed within 0.13 meV per atom in nine of ten, but about one magnetic run in fifty ended in another state."}, "notes": ["A learned potential took the relaxation's first steps, and DFT finished it. No distortion of lower symmetry was looked for, except any that an order of spins or orbitals brings, so the crystal may be unstable against one.", "The values with spin–orbit coupling rest on a further run, with no atom moved. All the others leave it out.", "The hull is built from a list of measured and predicted phases of these elements, in the same method. Most of those were relaxed by a learned potential and then loosely by DFT, which in a few left the potential's cell as it was.", "In our tests the cohesive energies of 22 transition metals missed by 0.4 eV per atom on average, and a compound carries its elements' errors in proportion.", "The states at the Fermi level are averaged over about 0.1 eV.", "The formation energy is relative to hcp Hf, N₂ molecules and orthorhombic S₈.", "Our list of phases has no other structure of this formula, so none was compared."], "values": {"formation_energy_eV_per_atom": -0.889, "energy_above_hull_meV_per_atom": 79, "cohesive_energy_eV_per_atom": 6.63, "band_gap_eV": 0.0, "states_at_fermi_level_per_eV_per_atom": 0.37, "unenhanced_sommerfeld_coefficient_mJ_per_K2_per_mol_of_atoms": 0.87, "density_g_per_cm3": 12.18, "volume_Å3_per_atom": 19.04, "magnetic_order": "none", "formation_energy_with_spin_orbit_eV_per_atom": -0.89, "band_gap_with_spin_orbit_eV": 0.0, "states_at_fermi_level_with_spin_orbit_per_eV_per_atom": 0.38, "dimensions_of_bonding": 3, "is_polar": false, "nearest_neighbours_Å": {"Hf–N": 2.22, "Hf–S": 2.46}, "neighbours": {"Hf": "1 N at 2.22 Å, 1 S at 2.46 Å (N–Hf–S 131°) and 12 Hf at 3.08 to 3.55 Å", "N": "6 Hf at 2.22 Å [NHf₆ octahedron]", "S": "6 Hf at 2.46 Å [SHf₆ octahedron]"}, "lowest_mixture_of_other_formulas": [{"formula": "Hf2S", "space_group": "P6_3/mmc", "share_of_atoms": 0.375, "formation_energy_eV_per_atom": -1.17, "structure_is_from": "the Materials Project"}, {"formula": "Hf3N", "space_group": "P6_322", "share_of_atoms": 0.333, "formation_energy_eV_per_atom": -1.051, "structure_is_from": "Alexandria"}, {"formula": "Hf6N", "space_group": "P-31c", "share_of_atoms": 0.292, "formation_energy_eV_per_atom": -0.611, "structure_is_from": "OQMD"}], "energy_above_that_mixture_meV_per_atom": 79}, "structure": {"cell": {"a": 5.697, "c": 16.255}, "sites": [["Hf", "18f", 0.0057, 0.3486, 0.5907], ["N", "3a", 0, 0, 0], ["S", "3b", 0, 0, 0.5]], "relaxed_in": "r²SCAN", "before_relaxation": {"source": "a calculated one from the Alexandria database", "space_group": "R-3", "cell": {"a": 5.711, "c": 16.313}, "sites": [["Hf", "18f", 0.0056, 0.3494, 0.5906], ["N", "3a", 0, 0, 0], ["S", "3b", 0, 0, 0.5]]}}, "notes_on_the_results": {"notes": ["No lower state came from starting with parallel spins."]}, "run_times": {"relaxation_and_ground_state": ["The learned potential PET-MAD, first guess at the structure, which DFT may not use (8 atoms): 11 s on 4 vCPUs (AMD EPYC).", "r²SCAN single point, 5 runs (8 atoms): from 10 s (4×4×4 k-mesh, spin-polarised) to 33 s (675 k-points) on 4 vCPUs (Intel Xeon), summing to 93 s.", "r²SCAN relaxation (8 atoms, 320 k-points, 5 steps): 10 s on 16 vCPUs (AMD EPYC).", "r²SCAN single point with band energies (8 atoms, 7×7×7 k-mesh, bands at 270 k-points): 13 s on 16 vCPUs (AMD EPYC).", "r²SCAN single point with density of states (8 atoms, 5×5×5 k-mesh, 10×10×10 k-mesh for the density of states): 9 s on 16 vCPUs (AMD EPYC).", "r²SCAN+SOC single point with density of states (8 atoms, 5×5×5 k-mesh, 10×10×10 k-mesh for the density of states): 35 s on 16 vCPUs (AMD EPYC).", "Together these used 25 vCPU-minutes."]}}